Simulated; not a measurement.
{"formula": "Ca2B2O5", "space_group": "P2_12_12_1", "property": "surface energy and band edges", "of": {"face": "(1 0 2)", "termination": "O (out of CaBO2), with Ca (out of CaO) at 0.30 Å, BO at 0.64 Å, O (out of CaO) at 0.77 Å, CaBO (out of CaBO2) at 1.18 Å and CaO2 at 1.48 Å beneath it as cut"}, "method": {"name": "r²SCAN on a slab, with HSE06 for the band edges that are marked so", "program": "dft", "known_error": "In our tests on ten faces, ionisation energies were on average 0.4 eV off in HSE06 and 0.8 in r²SCAN, and up to 1.1 and 1.7 too low (MgO), and seven faces' affinities 0.3 and 0.4 eV off on average, and up to 0.9 and 1.2; the surface energy is untested."}, "notes": ["The band edges are the crystal's own, and leave out the face's states in the gap.", "The cut isn't flat, but goes round some atoms.", "The cut breaks 12.3 Ca–O (2.31 to 2.43 Å) bonds per nm², for the two new faces together.", "The slab is bare and stoichiometric. A learned potential (PET-OMat) chose its cut and starting positions, from which r²SCAN relaxed it, with its middle held. A reconstruction may have been missed.", "The remaining notes are on the crystal's structure and ground state.", "The gap in r²SCAN is typically 20 to 30% too narrow, by our tests."], "caution": "Some of these results are doubtful; see the notes after them.", "values": {"surface_energy_J_per_m2": 0.7, "ionisation_energy_eV": 5.68, "electron_affinity_eV": 0.29, "ionisation_energy_hse06_eV": 6.51, "electron_affinity_hse06_eV": -0.04, "gap_at_face_eV": 4.5, "filled_surface_states_above_valence_top_eV": 0.29, "empty_surface_states_below_conduction_bottom_eV": 0.61, "tensile_surface_stress_averaged_over_directions_N_per_m": 0.1, "outer_atoms_move_out_from_slab_middle_A": {"O": -0.09}}, "structure": {"cell": {"a": 3.545, "b": 6.342, "c": 19.217}, "sites": [["Ca", "4a", 0.2045, 0.1988, 0.2893], ["Ca", "4a", 0.2027, 0.058, 0.5619], ["B", "4a", 0.1439, 0.4984, 0.5825], ["B", "4a", 0.1845, 0.2841, 0.8437], ["O", "4a", 0.0019, 0.2019, 0.9039], ["O", "4a", 0.1879, 0.5154, 0.3523], ["O", "4a", 0.2007, 0.4422, 0.5153], ["O", "4a", 0.2072, 0.3596, 0.635], ["O", "4a", 0.2094, 0.1745, 0.7832]], "relaxed_in": "r²SCAN", "starting_structure": "a measured one from the Crystallography Open Database", "slab": {"atoms": 216, "thickness_A": 20.0, "surface_cell": {"a": 6.34, "b": 20.48, "gamma": 90.0}}}, "ground_state": {"method": "r²SCAN", "program": "dft", "energy_above_hull_meV_per_atom": 0, "magnetic_order": "none"}, "notes_on_the_results": {"notes": ["The lowest of the face's empty states lies only 0.90 eV under the vacuum level, and so may reach well outside the face."]}, "run_times": {"this_property": ["The learned potential PET-OMat, first guess at the structure, which DFT may not use (36 atoms): 15 s on 4 vCPUs (AMD EPYC).", "The learned potential PET-OMat, screening and relaxations of candidate slabs, 4 runs: from 2.6 min (at most 128 atoms, 1 face) to 18 min (at most 200 atoms, 6 faces) on 16 vCPUs, summing to 33 min.", "r²SCAN relaxation in a fixed cell, 8 runs (cell with vacuum): from 17 s (36 atoms, 15 k-points, 6 steps) to 1.7 min (216 atoms, 3 k-points, 4 steps) on 16 vCPUs (AMD EPYC), summing to 8.5 min.", "r²SCAN single point, 12 runs: from 16 s (36 atoms, 56 k-points) to 2.9 min (180 atoms, 8 k-points, cell with vacuum) on 16 vCPUs (AMD EPYC), summing to 13 min.", "r²SCAN single point, 3 runs (36 atoms): from 19 s (8 k-points, cell with vacuum) to 47 s (48 k-points) on 4 vCPUs (AMD EPYC), summing to 96 s.", "r²SCAN single point with band energies, 4 runs (cell with vacuum): from 76 s (72 atoms, 24 k-points, bands at 28 k-points) to 5.4 min (180 atoms, 8 k-points, bands at 10 k-points) on 16 vCPUs (AMD EPYC), summing to 17 min.", "r²SCAN single point with band energies, 2 runs (36 atoms, 18 k-points, bands at 1 k-point): 20 s each on 4 vCPUs (AMD EPYC).", "HSE06 single point with band energies (36 atoms, 18 k-points, bands at 1 k-point): 27 s on 16 vCPUs (AMD EPYC).", "HSE06 single point, 4 runs (cell with vacuum): from 37 s (36 atoms, 8 k-points) to 2.8 min (144 atoms, 2 k-points) on 16 vCPUs (AMD EPYC), summing to 7.0 min.", "Together these used 21 vCPU-hours.", "These runs were for 4 cuts of its faces together."]}}